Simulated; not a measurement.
{"material": "P6₃/m Ti₃Se₄(10-10) on Pm-3m NiAl(110)", "family": "joints between two conductors", "design": {"substrate": "NiAl", "film": "Ti3Se4", "fit": 1}, "method": "One abrupt interface between two stoichiometric slabs in vacuum, at 0 K, with the film strained to the substrate. Indices are on the axes of each space group's standard setting. Each crystal was relaxed beforehand in r²SCAN+rVV10 in VASP. The learned potential PET-MAD ranked its faces and endings, and with D3 chose the arrangement, and but for magnetic metals and some other magnets set the film's thinning and inner displacements and each slab's far face, which DFT holds as they are. r²SCAN+rVV10 in our DFT code (PAW, 480 eV, dipole correction) relaxed up to 6 Å on each side of the interface, and the same atoms of each slab alone, for up to three pairs of endings. The values are those of the pair with the highest work of separation less the cost of its two cuts, which is the potential's less what the bare slabs gain in DFT.", "check_against_measurements": {"summary": "The works were compared with published values for 30 pairs. The 6 pairs of solid elements, whose values rest on estimated surface energies, were 0.27 J/m² off (root mean square), but the 24 of a metal on a carbide, nitride or boride, mostly measured as liquid drops and then raised by 28% (the median by which the solid metals' calculated surface energies exceed their liquids' measured surface tensions), were 1.3 J/m² too high on average, and their differences hardly beat predicting none (1.15 against 1.26 J/m²). The work functions of 41 faces, nearly all of elements, were 0.31 eV off, and 0.11 eV too low on average. Works between other compounds, and the distance, are unchecked. About a fifth of the library was added after this comparison: most of its magnets, ordered alloys and semimetals, every crystal of over 24 atoms, and those with Pr, Nd or a noble gas.", "properties": {"work of separation": {"bar": "missed, with an error in a change of 1.18 J/m², against a bar of 0.45 and 1.44 for predicting no change", "least_change_taken_as_resolved": "1.45 J/m²"}, "contact potential": {"bar": "missed, with an error in a change of 0.41 eV, against a bar of 0.30 and 0.82 for predicting no change", "least_change_taken_as_resolved": "0.45 eV"}}}, "warnings": ["Nothing tests how far the two crystals would react in time, or whether this interface could be grown. Other faces, endings or oxygen contents can give very different values."], "substrate": {"formula": "NiAl", "space_group": "Pm-3m", "lattice_lengths_A": [2.857, 2.857, 2.857], "face": "(110)", "cells_in_the_ending": 1, "outer_planes_before_relaxing": "NiAl, NiAl at 2.0 Å", "on_the_relaxed_bare_face": "each element's outermost atom lies at a depth of 0.0 Å for Al and 0.2 Å for Ni", "bare_work_function_eV": 4.92}, "film": {"formula": "Ti3Se4", "space_group": "P6_3/m", "lattice_lengths_A": [9.857, 9.857, 3.568], "face": "(10-10)", "cells_in_the_ending": 1, "outer_planes_before_relaxing": "Ti, Se at 0.7 Å, Se at 1.5 Å, Ti at 2.2 Å", "on_the_relaxed_bare_face": "each element's outermost atom lies at a depth of 0.0 Å for Ti and 0.3 Å for Se", "note": "The lattice lengths are the unstrained crystal's, and the bare levels the strained film's.", "bare_work_function_eV": 3.65}, "fit": "2 cells of Ti₃Se₄(10-10) on 6 of NiAl(110), with [0001] along [1-12], in 69.3 Å² and 128 atoms; the film is strained by +0.4% and −1.9% in the plane and +0.4% along its normal", "values": {"work_of_separation_J_per_m2": 1.43, "shortest_distance_across_A": 2.4, "contact_potential_eV": -1.27}, "standard_errors": {}, "definitions": {"work_of_separation_J_per_m2": "The energy to part the interface into two relaxed slabs, with the film still strained.", "shortest_distance_across_A": "The shortest distance between an atom of the substrate and one of the film.", "contact_potential_eV": "The film's work function less the substrate's, on the bare faces that join."}, "search": ["the learned potential PET-MAD, with D3's dispersion, relaxed 48 placings of 3 pairs of endings, and has a work of separation of 1.51 J/m² for this one", "NiAl ends, before relaxing and in one cell of its face, in NiAl, NiAl at 2.0 Å", "Ti₃Se₄ ends, before relaxing and in one cell of its face, in Ti, Se at 0.7 Å, Se at 1.5 Å, Ti at 2.2 Å"], "other_endings": ["in the same DFT with Ti₃Se₄ ending in Se₂, TiSe at 0.4 Å, Ti₂ at 1.7 Å, TiSe₂ at 3.0 Å, which ranks 0.50 J/m² behind: contact potential −0.27 eV and work of separation 0.94 J/m², with a bare work function of 4.66 eV for Ti₃Se₄ and Se–Ni nearest across (its joined cell's furthest atom, of Ti, moved 0.43 Å)", "in the same DFT with Ti₃Se₄ ending in Se, Ti at 1.5 Å, Se₂ at 3.1 Å, which ranks 0.78 J/m² behind: contact potential +0.07 eV and work of separation 0.68 J/m², with a bare work function of 4.99 eV for Ti₃Se₄ and Se–Ni nearest across (its joined cell's furthest atom, of Se, moved 1.81 Å; less sure, for a rearranged joined cell)"], "bonding": "shortest distance across 2.40 Å (Ti–Ni, the film's atom first); contacts within 1.17 times their covalent radii and 0.7 Å of both atoms' shortest: Ti–Ni 2.9 per nm² at 2.40–2.45 Å, Ti–Al 5.8 per nm² at 2.72–3.02 Å, Se–Al 2.9 per nm² at 2.74–2.75 Å", "structure": {"cell_A": [[5.714, 4.041, 0.0], [-5.714, 8.082, 0.0], [0.0, 0.0, 40.96]], "symbols": "Ni Al Ni Al Ni Al Ni Al Ni Al Ni Al Ni Al Ni Al Ni Al Ni Al Ni Al Ni Al Ni Al Ni Al Ni Al Ni Al Ni Al Ni Al Ni Al Ni Al Ni Al Ni Al Ni Al Ni Al Ni Al Ni Al Ni Al Ni Al Ni Al Ni Al Ni Al Ni Al Ni Al Ni Al Ni Al Ni Al Se Se Se Ti Ti Ti Ti Se Se Se Ti Se Se Ti Se Se Se Ti Ti Ti Ti Se Se Se Ti Se Se Ti Se Se Se Ti Ti Ti Ti Se Se Se Ti Se Se Ti Se Se Se Ti Ti Ti Ti Se Se Se Ti Se Se Ti", "substrate_atoms": 72, "positions_from_the_learned_potential_A": [[-2.86, 6.06, 6.73], [-1.43, 4.04, 6.6], [2.86, 8.08, 8.71], [-1.43, 6.06, 8.66], [-2.86, 6.06, 10.68], [-1.43, 4.04, 10.69], [-2.84, 4.04, 12.68], [-1.43, 6.06, 12.68], [-2.87, 6.06, 14.66], [-1.42, 4.05, 14.7], [2.79, 8.09, 16.6], [-1.44, 6.08, 16.67], [2.86, 2.02, 6.73], [-1.43, 8.09, 6.6], [-2.86, 8.08, 8.71], [-1.43, 10.1, 8.66], [-2.86, 10.1, 10.68], [-1.43, 8.08, 10.69], [-2.87, 8.08, 12.7], [-1.43, 10.1, 12.69], [-2.85, 10.1, 14.69], [-1.45, 8.09, 14.71], [-2.85, 8.09, 16.7], [-1.41, 10.1, 16.83], [0.0, 2.02, 6.73], [-4.29, 8.09, 6.6], [5.71, 4.04, 8.71], [1.43, 2.02, 8.66], [0.0, 2.02, 10.68], [-4.29, 8.08, 10.69], [-0.0, 12.12, 12.71], [1.42, 2.02, 12.71], [-0.01, 2.03, 14.73], [-4.28, 8.08, 14.74], [-0.01, 0.02, 16.66], [1.45, 2.01, 16.78], [0.0, 6.06, 6.73], [1.43, 4.04, 6.6], [-0.0, 4.04, 8.71], [1.43, 6.06, 8.66], [0.0, 6.06, 10.68], [1.43, 4.04, 10.69], [0.01, 4.04, 12.71], [1.44, 6.06, 12.69], [0.0, 6.07, 14.65], [1.44, 4.04, 14.75], [-0.03, 4.06, 16.65], [1.47, 6.06, 16.7], [0.0, 10.1, 6.73], [1.43, 8.09, 6.6], [-0.0, 8.08, 8.71], [1.43, 10.1, 8.66], [0.0, 10.1, 10.68], [1.43, 8.08, 10.69], [-0.01, 8.08, 12.68], [1.42, 10.11, 12.68], [-0.01, 10.09, 14.69], [1.41, 8.09, 14.64], [0.03, 8.1, 16.65], [1.4, 10.13, 16.77], [2.86, 6.06, 6.73], [4.29, 4.04, 6.6], [2.86, 4.04, 8.71], [4.28, 6.06, 8.66], [2.86, 6.06, 10.68], [4.29, 4.04, 10.69], [2.86, 4.05, 12.72], [-1.42, 2.02, 12.7], [2.87, 6.08, 14.71], [4.28, 4.04, 14.75], [2.9, 4.04, 16.71], [-1.42, 2.04, 16.87], [-3.99, 6.87, 34.36], [-0.78, 5.37, 34.32], [1.27, 2.47, 33.94], [-1.2, 2.94, 33.58], [-3.06, 8.59, 32.8], [-2.87, 5.3, 32.72], [0.92, 2.96, 31.42], [-1.58, 3.47, 31.21], [-5.12, 8.47, 31.24], [-1.96, 7.03, 31.09], [-3.2, 8.79, 29.52], [1.08, 2.74, 28.84], [-4.07, 6.98, 27.97], [0.22, 0.92, 27.3], [-1.07, 2.73, 25.85], [-3.63, 9.4, 25.55], [-1.48, 6.34, 25.39], [-3.96, 6.81, 25.34], [-0.11, 4.4, 24.23], [-0.03, 1.26, 24.02], [-1.9, 6.92, 22.96], [-4.38, 7.4, 22.87], [-2.21, 4.36, 22.72], [0.94, 2.95, 22.4], [-0.32, 4.75, 20.96], [-1.87, 6.76, 20.35], [-1.17, 2.87, 19.5], [-2.54, 4.85, 18.86], [-1.13, 8.89, 34.36], [2.08, 7.39, 34.32], [4.12, 4.49, 33.94], [1.66, 4.96, 33.58], [-0.2, 10.61, 32.8], [-0.02, 7.32, 32.72], [3.78, 4.98, 31.42], [1.27, 5.49, 31.21], [-2.26, 10.49, 31.24], [0.9, 9.05, 31.09], [-0.35, 10.82, 29.52], [3.94, 4.76, 28.84], [-1.21, 9.0, 27.97], [3.07, 2.94, 27.3], [1.79, 4.75, 25.85], [-0.77, 11.42, 25.55], [1.38, 8.36, 25.39], [-1.1, 8.83, 25.34], [2.75, 6.42, 24.22], [2.84, 3.28, 24.02], [0.97, 8.95, 22.94], [-1.51, 9.41, 22.87], [0.63, 6.38, 22.72], [3.78, 4.96, 22.39], [2.5, 6.75, 20.99], [1.07, 8.8, 20.29], [1.58, 5.1, 19.29], [0.03, 7.06, 18.85]], "relaxed_positions_A": [[-2.86, 6.06, 6.73], [-1.43, 4.04, 6.6], [2.86, 8.08, 8.71], [-1.43, 6.06, 8.66], [-2.86, 6.06, 10.68], [-1.43, 4.04, 10.69], [-2.85, 4.05, 12.7], [-1.43, 6.07, 12.7], [-2.87, 6.07, 14.7], [-1.42, 4.06, 14.73], [2.77, 8.11, 16.61], [-1.43, 6.1, 16.7], [2.86, 2.02, 6.73], [-1.43, 8.09, 6.6], [-2.86, 8.08, 8.71], [-1.43, 10.1, 8.66], [-2.86, 10.1, 10.68], [-1.43, 8.08, 10.69], [-2.87, 8.08, 12.72], [-1.44, 10.11, 12.71], [-2.85, 10.12, 14.75], [-1.45, 8.1, 14.73], [-2.85, 8.1, 16.7], [-1.41, 10.11, 16.86], [0.0, 2.02, 6.73], [-4.29, 8.09, 6.6], [5.71, 4.04, 8.71], [1.43, 2.02, 8.66], [0.0, 2.02, 10.68], [-4.29, 8.08, 10.69], [-0.0, 12.12, 12.74], [1.43, 2.02, 12.73], [-0.02, 2.04, 14.77], [-4.28, 8.1, 14.76], [-0.01, 0.03, 16.67], [1.44, 2.02, 16.81], [0.0, 6.06, 6.73], [1.43, 4.04, 6.6], [-0.0, 4.04, 8.71], [1.43, 6.06, 8.66], [0.0, 6.06, 10.68], [1.43, 4.04, 10.69], [0.01, 4.04, 12.73], [1.44, 6.07, 12.7], [0.01, 6.08, 14.69], [1.43, 4.05, 14.78], [-0.04, 4.06, 16.68], [1.46, 6.05, 16.74], [0.0, 10.1, 6.73], [1.43, 8.09, 6.6], [-0.0, 8.08, 8.71], [1.43, 10.1, 8.66], [0.0, 10.1, 10.68], [1.43, 8.08, 10.69], [-0.02, 8.08, 12.7], [1.42, 10.11, 12.7], [-0.0, 10.11, 14.72], [1.41, 8.1, 14.66], [0.04, 8.11, 16.66], [1.4, 10.16, 16.81], [2.86, 6.06, 6.73], [4.29, 4.04, 6.6], [2.86, 4.04, 8.71], [4.28, 6.06, 8.66], [2.86, 6.06, 10.68], [4.29, 4.04, 10.69], [2.86, 4.06, 12.74], [-1.42, 2.02, 12.72], [2.87, 6.08, 14.74], [4.28, 4.05, 14.77], [2.89, 4.04, 16.72], [-1.43, 2.05, 16.91], [-3.99, 6.86, 34.43], [-0.78, 5.36, 34.39], [1.26, 2.47, 34.01], [-1.2, 2.93, 33.65], [-3.06, 8.58, 32.87], [-2.88, 5.29, 32.79], [0.92, 2.96, 31.49], [-1.59, 3.46, 31.28], [-5.12, 8.47, 31.31], [-1.96, 7.03, 31.16], [-3.21, 8.79, 29.59], [1.08, 2.73, 28.91], [-4.07, 6.97, 28.04], [0.21, 0.92, 27.37], [-1.07, 2.72, 25.92], [-3.63, 9.39, 25.62], [-1.48, 6.34, 25.46], [-3.96, 6.81, 25.41], [-0.12, 4.4, 24.29], [-0.01, 1.23, 24.1], [-1.87, 6.86, 22.99], [-4.35, 7.36, 22.94], [-2.19, 4.31, 22.75], [0.95, 2.94, 22.47], [-0.27, 4.76, 21.01], [-1.84, 6.72, 20.39], [-1.17, 2.86, 19.52], [-2.52, 4.82, 18.85], [-1.13, 8.88, 34.43], [2.07, 7.38, 34.39], [4.12, 4.49, 34.01], [1.65, 4.95, 33.65], [-0.21, 10.6, 32.87], [-0.02, 7.31, 32.79], [3.77, 4.98, 31.49], [1.27, 5.49, 31.28], [-2.26, 10.49, 31.31], [0.89, 9.05, 31.16], [-0.35, 10.81, 29.59], [3.93, 4.75, 28.91], [-1.21, 8.99, 28.04], [3.07, 2.94, 27.37], [1.79, 4.74, 25.92], [-0.78, 11.41, 25.62], [1.37, 8.36, 25.46], [-1.1, 8.83, 25.41], [2.75, 6.42, 24.29], [2.86, 3.24, 24.11], [1.01, 8.89, 22.98], [-1.48, 9.37, 22.94], [0.65, 6.35, 22.78], [3.77, 4.95, 22.46], [2.46, 6.7, 21.02], [1.1, 8.78, 20.31], [1.61, 5.05, 19.29], [0.04, 7.04, 18.86]], "largest_force_eV_per_A": 0.032}, "run_times": ["structure search with the learned potential PET-MAD and D3 (128 atoms): 217 s on 16 vCPUs (AMD EPYC).", "r²SCAN+rVV10 relaxation of a slab in our DFT code, 7 runs (56 to 128 atoms): 28 to 383 s each on 16 vCPUs (AMD EPYC, Intel Xeon).", "r²SCAN+rVV10 single point of a slab in our DFT code, 7 runs (56 to 128 atoms): 51 to 710 s each on 16 vCPUs (AMD EPYC, Intel Xeon)."]}